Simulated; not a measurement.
{"material": "amorphous Si₂₀Te₆₇.₂Se₁₂.₈", "family": "chalcogenide glasses", "design": {"Ge": 0, "As": 0, "Sb": 0, "Si": 20, "Ga": 0, "chalcogens": {"Te": 84, "Se": 16}}, "nominal_atomic_percent": {"Si": 20, "Te": 67.2, "Se": 12.8}, "method": "A learned potential (a NEP fitted to r²SCAN-D3) cooled 16 melts of about 400 atoms from 1400 K at 0.5 K/ps in LAMMPS. The melts were cooled under 0.1 GPa, which was then released. The densities and neighbours are the potential's, at 300 K, over the 16 that stayed amorphous. The mean coordination counts an atom's neighbours, which lie within 1.18 times the sum of the covalent radii. The neighbours are counted in the same way. The rest are means over small cells, which the potential quenched faster. r²SCAN-D3 in the DFT code relaxed the atoms without spin, in a cell whose volume the potential had set, and HSE06 was run on the result. A gap lies between a cell's highest filled and lowest empty levels at Γ. The gap without tail states leaves about four orbitals per hundred atoms out of each band. The formation energy is from the elements' crystals, with no correction. The quench is many orders of magnitude faster than any real melt's, and the glass has no hydrogen or pores, so a deposited film may be denser or lighter. This composition may crystallise or unmix when it is really melted. In tests r²SCAN-D3 lowered the potential's resting cells by 20 to 75 meV/atom, so the potential's structures are approximate.", "check_against_measurements": {"summary": "This method's density was compared with 44 bulk chalcogenide glasses. It was 5% low on average and 12% low at worst, and a change between any two was off by 4.4% (root mean square). Between like glasses of one series it did no better than keeping the volume of an atom constant. The error follows the composition, for a reason that is unchecked. Ge–As–Se glasses with at most 25% Ge and at least 60% Se were 6 to 10% too light and GeS₂ 12%, while selenides with 33 to 40% Ge were within 2%, glasses with Ga within about 3%, and tellurides 0 to 5% too light. The number density is the same quantity over the known mean mass, so it has the same errors. No deposited film was compared, and nor was any gap, formation energy or coordination number.", "properties": {"density": {"bar": "met", "least_change_taken_as_resolved": "13%"}, "number density": {"bar": "met", "least_change_taken_as_resolved": "13%"}}}, "density_g_per_cm3": {"mean": 4.639, "standard_error": 0.01}, "atoms_per_nm3": {"mean": 27.534, "standard_error": 0.058}, "mean_coordination": {"mean": 2.499, "standard_error": 0.007}, "formation_energy_ev_per_atom": {"mean": -0.012, "standard_error": 0.003}, "r2scan_gap_ev": {"mean": 0.597, "standard_error": 0.128}, "r2scan_gap_without_tail_states_ev": {"mean": 1.227, "standard_error": 0.024}, "hse06_gap_ev": {"mean": 0.867, "standard_error": 0.183}, "hse06_gap_without_tail_states_ev": {"mean": 1.638, "standard_error": 0.031}, "each_glass_density_g_per_cm3": [4.646, 4.54, 4.658, 4.621, 4.667, 4.62, 4.674, 4.619, 4.619, 4.668, 4.608, 4.658, 4.688, 4.64, 4.611, 4.694], "neighbours": {"Si": {"Si": {"number": 0.152, "distance_angstrom": 2.36}, "Se": {"number": 1.234, "distance_angstrom": 2.301}, "Te": {"number": 2.615, "distance_angstrom": 2.538}}, "Se": {"Si": {"number": 1.928, "distance_angstrom": 2.301}, "Se": {"number": 0.002, "distance_angstrom": 2.504}, "Te": {"number": 0.07, "distance_angstrom": 2.644}}, "Te": {"Si": {"number": 0.778, "distance_angstrom": 2.538}, "Se": {"number": 0.013, "distance_angstrom": 2.644}, "Te": {"number": 1.355, "distance_angstrom": 2.852}}}, "small_cells": {"asked": 6, "relaxed": 6, "with_hse06": 6, "whose_relaxation_ended_early": 0, "with_crystalline_order": 0}, "run_times": ["a learned potential's quench at 0.5 K/ps in LAMMPS, 4 melts to a run, 4 runs (399 to 400 atoms): 5,920 to 6,060 s each on 4 vCPUs (AMD EPYC).", "a learned potential's quench of 6 small cells in LAMMPS (79 atoms): 179 s on 4 vCPUs (AMD EPYC).", "r²SCAN-D3 relaxation, 6 runs (79 to 82 atoms): 231 to 786 s each on 16 vCPUs (Intel Xeon).", "r²SCAN-D3 single point, 6 runs (79 to 82 atoms): 24 to 56 s each on 16 vCPUs (AMD EPYC, Intel Xeon).", "HSE06 single point, 6 runs (79 to 82 atoms): 275 to 549 s each on 16 vCPUs (Intel Xeon)."]}